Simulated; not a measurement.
{"formula": "CaY4Ag5", "space_group": "P4/mmm", "property": "surface energy and work function", "of": {"face": "(1 0 0)", "terminations": ["CaY4, with 5 Ag at 1.81 Å beneath it as cut", "5 Ag, with CaY4 at 1.81 Å beneath it as cut"]}, "method": {"name": "r²SCAN on a slab", "program": "dft", "known_error": "In our r²SCAN tests, work functions were 0.2 eV too low on average and up to 0.7 (37 faces of 16 crystals), and five elements' mean surface energies within 21% of measurement; compounds' are untested."}, "notes": ["The surface stress is rough: in our test on one face of a metal, it went from 0.8 to 1.9 N/m with the mesh and the thickness.", "The slab's two sides differ, so its energy and stress are their means, and any pair of numbers is in the order of the terminations.", "The slab is bare and stoichiometric. A learned potential (PET-OMat) chose its cut and starting positions, from which r²SCAN relaxed it, with its middle held. A reconstruction may have been missed, and no other thickness was tried."], "values": {"mean_surface_energy_J_per_m2": 1.18, "work_function_eV": [3.29, 3.97], "mean_tensile_surface_stress_averaged_over_directions_N_per_m": 0.7, "outer_atoms_move_out_from_slab_middle_A": [{"Ca": -0.06, "Y": -0.1}, {"Ag": {"least": -0.12, "greatest": 0.01}}]}, "structure": {"cell": {"a": 3.629, "c": 18.29}, "sites": [["Ca", "1a", 0, 0, 0], ["Y", "2g", 0, 0, 0.2023], ["Y", "2g", 0, 0, 0.4012], ["Ag", "1d", 0.5, 0.5, 0.5], ["Ag", "2h", 0.5, 0.5, 0.1089], ["Ag", "2h", 0.5, 0.5, 0.3012]], "relaxed_in": "r²SCAN", "starting_structure": "a calculated one from the Open Quantum Materials Database", "slab": {"atoms": 30, "thickness_A": 10.9, "surface_cell": {"a": 3.63, "b": 18.29, "gamma": 90.0}}}, "ground_state": {"method": "r²SCAN", "program": "dft", "energy_above_hull_meV_per_atom": 6, "magnetic_order": "none"}, "notes_on_the_results": {"notes": ["The cut breaks 24.1 Y–Ag (3.08 to 3.15 Å), 7.5 Ag–Ag (3.63 Å), 6.0 Ca–Ag (3.25 Å), 6.0 Y–Y (3.63 Å) and 1.5 Ca–Ca (3.63 Å) bonds per nm², for the two new faces together.", "Another cut of this face gives 1.2 J/m², as the mean of its two sides."]}, "run_times": {"this_property": ["The learned potential PET-OMat, first guess at the structure, which DFT may not use (10 atoms): 9 s on 4 vCPUs (Intel Xeon).", "The learned potential PET-OMat, screening and relaxations of candidate slabs, 3 runs (at most 112 atoms): from 19 s (1 face) to 2.1 min (15 faces) on 16 vCPUs (Intel Xeon), summing to 3.0 min.", "r²SCAN relaxation in a fixed cell, 5 runs (cell with vacuum): from 11 s (10 atoms, 100 k-points, 4 steps) to 2.1 min (30 atoms, 20 k-points, 4 steps) on 16 vCPUs, summing to 4.8 min.", "r²SCAN single point (10 atoms, 225 k-points, cell with vacuum): 51 s on 4 vCPUs (Intel Xeon).", "r²SCAN single point, 8 runs: from 10 s (10 atoms, 900 k-points) to 86 s (30 atoms, 45 k-points, cell with vacuum) on 16 vCPUs, summing to 5.3 min.", "Together these used 3.6 vCPU-hours.", "These runs were for 5 cuts of its faces together."]}}